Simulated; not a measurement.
{"formula": "LaMg2Ni", "space_group": "Cmcm", "property": "surface energy and work function", "of": {"face": "(0 0 1)", "termination": "Mg, with LaNi at 1.61 Å beneath it as cut"}, "method": {"name": "r²SCAN on a slab", "program": "dft", "known_error": "In our r²SCAN tests, work functions were 0.2 eV too low on average and up to 0.7 (37 faces of 16 crystals), and five elements' mean surface energies within 21% of measurement; compounds' are untested."}, "notes": ["The slab has no spin, so any moment that Ni would take up at the face is left out.", "The surface stress is rough: in our test on one face of a metal, it went from 0.8 to 1.9 N/m with the mesh and the thickness.", "The slab is bare and stoichiometric. A learned potential (PET-OMat) chose its cut and starting positions, from which r²SCAN relaxed it. A reconstruction may have been missed, and no other thickness was tried."], "values": {"surface_energy_J_per_m2": 0.99, "work_function_eV": 3.34, "tensile_surface_stress_averaged_over_directions_N_per_m": 1.1, "outer_atoms_move_out_from_slab_middle_A": {"Mg": -0.09}}, "structure": {"cell": {"a": 4.308, "b": 10.076, "c": 8.223}, "sites": [["La", "4c", 0, 0.0549, 0.25], ["Mg", "8f", 0, 0.3425, 0.0546], ["Ni", "4c", 0, 0.7818, 0.25]], "relaxed_in": "r²SCAN", "starting_structure": "a measured one from the Crystallography Open Database", "slab": {"atoms": 16, "thickness_A": 16.4, "surface_cell": {"a": 4.31, "b": 5.48, "gamma": 66.8}}}, "ground_state": {"method": "r²SCAN", "program": "dft", "energy_above_hull_meV_per_atom": 0, "magnetic_order": "none"}, "notes_on_the_results": {"notes": ["The cut breaks 18.4 La–Mg (3.46 Å), 13.8 Mg–Mg (2.99 to 3.30 Å) and 9.2 Mg–Ni (2.80 Å) bonds per nm², for the two new faces together."]}, "run_times": {"this_property": ["The learned potential PET-OMat, first guess at the structure, which DFT may not use (8 atoms): 8 s on 4 vCPUs (AMD EPYC).", "The learned potential PET-OMat, screening and relaxations of candidate slabs, 3 runs (at most 112 atoms): from 20 s (1 face) to 3.4 min (13 faces) on 16 vCPUs, summing to 4.2 min.", "r²SCAN relaxation in a fixed cell, 3 runs (cell with vacuum): from 25 s (16 atoms, 81 k-points, 4 steps) to 60 s (40 atoms, 20 k-points, 5 steps) on 16 vCPUs (AMD EPYC), summing to 2.1 min.", "r²SCAN single point, 6 runs: from 14 s (8 atoms, 1,183 k-points) to 71 s (8 atoms, 1,302 k-points) on 16 vCPUs (AMD EPYC), summing to 3.8 min.", "Together these used 2.7 vCPU-hours.", "These runs were for 3 cuts of its faces together."]}}